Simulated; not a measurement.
{"formula": "Pd12Cu6Au", "space_group": "R-3", "property": "relaxed structure and formation energy", "method": {"name": "r²SCAN", "program": "dft", "known_error": "On alloys and other crystals with few anions or none in our tests, it missed measured formation enthalpies by 0.05 eV per atom and volumes by 1.5% on average. Its competing phases and elements may have used any of our builds. Put on one zero, their energies agreed within 0.13 meV per atom in nine of ten, but about one magnetic run in fifty ended in another state."}, "notes": ["A learned potential took the relaxation's first steps, and DFT finished it. No distortion of lower symmetry was looked for, except any that an order of spins or orbitals brings, so the crystal may be unstable against one.", "The values with spin–orbit coupling rest on a further run, with no atom moved. All the others leave it out.", "The hull is built from a list of measured and predicted phases of these elements, in the same method. Most of those were relaxed by a learned potential and then loosely by DFT, which in a few left the potential's cell as it was.", "In our tests the cohesive energies of 22 transition metals missed by 0.4 eV per atom on average, and a compound carries its elements' errors in proportion.", "The states at the Fermi level are averaged over about 0.1 eV.", "A label such as Pd1 counts that element's sites, in the structure's order.", "The formation energy is relative to fcc Pd (ferromagnetic in r²SCAN, unlike the real metal; the moments lower that metal by about 10 meV per Pd atom), fcc Cu and fcc Au.", "Our list of phases has no other structure of this formula, so none was compared."], "values": {"formation_energy_eV_per_atom": -0.071, "energy_above_hull_meV_per_atom": 19, "cohesive_energy_eV_per_atom": 4.07, "band_gap_eV": 0.0, "states_at_fermi_level_per_eV_per_atom": 1.05, "unenhanced_sommerfeld_coefficient_mJ_per_K2_per_mol_of_atoms": 2.48, "density_g_per_cm3": 11.52, "volume_Å3_per_atom": 14.08, "magnetic_order": "none", "formation_energy_with_spin_orbit_eV_per_atom": -0.073, "band_gap_with_spin_orbit_eV": 0.0, "states_at_fermi_level_with_spin_orbit_per_eV_per_atom": 1.05, "dimensions_of_bonding": 3, "is_polar": false, "nearest_neighbours_Å": {"Pd–Pd": 2.64, "Pd–Cu": 2.65, "Pd–Au": 2.77}, "neighbours": {"Pd1": "7 Pd at 2.64 to 2.81 Å, 4 Cu (1 at 2.65, 2 at 2.67 and 1 at 2.76 Å) and 1 Au at 2.77 Å [cuboctahedron]", "Pd2": "6 Pd at 2.64 to 2.81 Å, 5 Cu (2 at 2.67, 2 at 2.68 and 1 at 2.71 Å) and 1 Au at 2.77 Å [cuboctahedron]", "Cu": "9 Pd at 2.65 to 2.76 Å and 3 Cu (2 at 2.70 and 1 at 2.75 Å) [cuboctahedron]", "Au": "12 Pd at 2.77 Å [cuboctahedron]"}, "shortest_distances_of_other_pairs_Å": {"Cu–Au": 3.82}, "lowest_mixture_of_other_formulas": [{"formula": "PdCu", "space_group": "Pm-3m", "share_of_atoms": 0.632, "formation_energy_eV_per_atom": -0.124, "structure_is_from": "the Materials Project"}, {"formula": "Pd3Au", "space_group": "Pm-3m", "share_of_atoms": 0.21, "formation_energy_eV_per_atom": -0.055, "structure_is_from": "the Materials Project"}, {"formula": "Pd", "share_of_atoms": 0.158}], "energy_above_that_mixture_meV_per_atom": 19}, "structure": {"cell": {"a": 11.822, "c": 6.631}, "sites": [["Pd", "18f", 0.0129, 0.1428, 0.6617], ["Pd", "18f", 0.0648, 0.5598, 0.6718], ["Cu", "18f", 0.0335, 0.2804, 0.33], ["Au", "3a", 0, 0, 0]], "relaxed_in": "r²SCAN", "before_relaxation": {"source": "a calculated one from the Alexandria database", "space_group": "R-3", "cell": {"a": 11.974, "c": 6.704}, "sites": [["Pd", "18f", 0.0134, 0.1428, 0.6619], ["Pd", "18f", 0.0651, 0.5598, 0.6712], ["Cu", "18f", 0.0338, 0.2804, 0.3303], ["Au", "3a", 0, 0, 0]]}}, "notes_on_the_results": {"notes": ["No state is clearly lower than this one, of those found from seven collinear starts."]}, "run_times": {"relaxation_and_ground_state": ["The learned potential PET-MAD, first guess at the structure, which DFT may not use (19 atoms): 11 s on 4 vCPUs (Intel Xeon).", "r²SCAN single point, 2 runs (19 atoms): 18 s (135 k-points, light settings) and 41 s (32 k-points, spin-polarised) on 4 vCPUs (Intel Xeon).", "r²SCAN single point, 11 runs: from 9 s (19 atoms, 160 k-points, light settings) to 35 s (19 atoms, 135 k-points, spin-polarised, light settings) on 16 vCPUs, summing to 4.1 min.", "r²SCAN relaxation (19 atoms, 175 k-points, 4 steps): 16 s on 16 vCPUs (Intel Xeon).", "r²SCAN single point with band energies (19 atoms, 200 k-points, bands at 154 k-points): 35 s on 16 vCPUs (Intel Xeon).", "r²SCAN single point with density of states (19 atoms, 80 k-points, 640-point k-mesh for the density of states): 11 s on 16 vCPUs (AMD EPYC).", "r²SCAN+SOC single point with density of states (19 atoms, 80 k-points, 640-point k-mesh for the density of states): 82 s on 16 vCPUs (Intel Xeon).", "Together these used 1.8 vCPU-hours."]}}